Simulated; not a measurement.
{"formula": "BiFe(SeO3)3", "space_group": "P2_12_12_1", "property": "orbital make-up of the electronic states", "method": {"name": "r²SCAN+U (U = 2.5 eV on Fe), with Löwdin's projections of the states", "program": "our DFT code", "known_error": "In our tests on eleven compounds of Cr to Ni, VASP's U, which acts on other orbitals than our DFT code's, gave the d states 1 to 9 points more of the valence edge, in one made the lowest empty state another band's, and moved the d states' centre up by up to 0.4 eV and the anion's p down by up to 0.6 in the five where those were compared, while another choice of orbitals often changes a share by 10 to 60% of itself."}, "notes": ["Our DFT code projects the states on free atoms' orbitals, made orthogonal by Löwdin's method, and our own script averages over energy, so counts and shares are approximate.", "A shell's centre is the mean energy of the middle 80% of its filled states, over all its element's atoms, and its marks are the means around their 10% and 90% points. Its count includes its share of the bonds, so a formally empty shell has one too.", "What a shell has below the lowest energy that is counted, as in the 2s bands of N, O and F, is left out, so its count can be short.", "Energies are from the valence-band top, and states are counted down to −12 eV, or −17 for Bi 6s. A shell may have gaps between its marks, so its centre is a mean and needn't be a level. Weight in a distant band can pull a mark far out, and the centre too.", "The U lowers the filled states of the shell that it acts on and raises the empty ones, so these figures depend on its size.", "The shares of the highest filled and the lowest empty state are means over any states that are degenerate with them. Those within 0.3 eV can differ, since a flatter band nearby can outweigh that state.", "The rest of the states lies in shells that aren't named, such as most elements' outer s, or in no orbital, as between the atoms. Most metals' empty p shells aren't projected on, so their neighbours' counts and shares take in part of that weight.", "These states are calculated without spin–orbit coupling, which would split Bi 6p and Se 4p.", "The remaining notes are on the crystal's structure and ground state.", "In our tests on oxides, the gap in r²SCAN with a U missed measured ones by 0.5 eV on average, and was about as often too wide as too narrow.", "r²SCAN+U can choose the wrong magnetic order, or give one to a crystal that really has none."], "values": {"filled_shells": {"Bi 6s": {"electrons_per_atom": 1.8, "centre_eV": -8.08, "lower_mark_eV": -11.5, "upper_mark_eV": -1.4}, "Bi 6p": {"electrons_per_atom": 1.3, "centre_eV": -3.74, "lower_mark_eV": -7.2, "upper_mark_eV": -1.1}, "Fe 3d": {"electrons_per_atom": 5.6, "centre_eV": -5.68, "lower_mark_eV": -7.0, "upper_mark_eV": -1.8}, "Se 4p": {"electrons_per_atom": 2.1, "centre_eV": -4.7, "lower_mark_eV": -6.8, "upper_mark_eV": -1.1}, "O 2p": {"electrons_per_atom": 4.9, "centre_eV": -2.69, "lower_mark_eV": -6.6, "upper_mark_eV": -0.6}}, "shares_within_0.3_eV_of_the_valence_band_top_percent": {"O 2p": 75, "Se 4p": 7, "Fe 3d": 5, "Bi 6s": 2, "Bi 6p": 1, "the rest": 9}, "shares_within_0.3_eV_of_the_conduction_band_bottom_percent": {"Fe 3d": 88, "O 2p": 7, "Se 4p": 3, "Bi 6p": 1, "the rest": 1}, "shares_of_the_highest_filled_state_percent": {"O 2p": 70, "Se 4p": 9, "Bi 6s": 5, "Fe 3d": 2, "Bi 6p": 2, "the rest": 11}, "shares_of_the_lowest_empty_state_percent": {"Fe 3d": 89, "O 2p": 5, "Se 4p": 4, "Bi 6p": 1, "the rest": 2}}, "structure": {"cell": {"a": 7.634, "b": 8.765, "c": 12.76}, "sites": [["Bi", "4a", 0.2158, 0.2091, 0.4701], ["Fe", "4a", 0.2473, 0.7758, 0.6705], ["Se", "4a", 0.0649, 0.4488, 0.6754], ["Se", "4a", 0.0748, 0.9014, 0.2226], ["Se", "4a", 0.0912, 0.4091, 0.9567], ["O", "4a", 0.0355, 0.6393, 0.6703], ["O", "4a", 0.0462, 0.3974, 0.5445], ["O", "4a", 0.0572, 0.0754, 0.1657], ["O", "4a", 0.0839, 0.6066, 0.9559], ["O", "4a", 0.1228, 0.3787, 0.0859], ["O", "4a", 0.1304, 0.8898, 0.5526], ["O", "4a", 0.1369, 0.338, 0.2973], ["O", "4a", 0.144, 0.8976, 0.7904], ["O", "4a", 0.1786, 0.7918, 0.1314]], "relaxed_in": "r²SCAN+U (U = 2.5 eV on Fe)", "starting_structure": "a calculated one from the Materials Project"}, "ground_state": {"method": "r²SCAN+U", "program": "our DFT code", "energy_above_hull_meV_per_atom": 0, "magnetic_order": "antiferromagnetic"}, "run_times": {"this_property": ["Our DFT code, r²SCAN+U single point with density of states (56 atoms, 36 k-points, 280-point k-mesh for the density of states, spin-polarised): 23 min on 16 vCPUs (AMD EPYC)."]}}